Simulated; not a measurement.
{"formula": "SrRuO4F", "space_group": "C2/m", "property": "relaxed structure and formation energy", "method": {"name": "r²SCAN", "program": "dft", "known_error": "On oxides and halides in our tests, it missed measured formation enthalpies by 0.07 eV per atom and volumes by 1% on average. Its competing phases and elements may have used any of our builds. Put on one zero, their energies agreed within 0.13 meV per atom in nine of ten, but about one magnetic run in fifty ended in another state."}, "notes": ["The hull is built from a list of measured and predicted phases of these elements, in the same method. Most of those were relaxed by a learned potential and then loosely by DFT, which in a few left the potential's cell as it was.", "In our tests the cohesive energies of 22 transition metals missed by 0.4 eV per atom on average, and a compound carries its elements' errors in proportion.", "A label such as O1 counts that element's sites, in the structure's order.", "The formation energy is relative to fcc Sr (ferromagnetic in r²SCAN, unlike the real metal; the moments lower that metal by about 8 meV per Sr atom), hcp Ru, O₂ molecules and F₂ molecules.", "Our list of phases has no other structure of this formula, so none was compared.", "Its gap is called direct or indirect in the zone of the magnetic cell, which is twice as large as the crystal's primitive cell and folds its bands.", "The calculation leaves out spin–orbit coupling, which is strong on Ru, and can change or remove the moments, and with them the order and any gap.", "r²SCAN can choose the wrong magnetic order, or give one to a crystal that really has none."], "caution": "Some of these results are doubtful; see the notes after them.", "structure": {"cell": {"a": 8.531, "b": 7.898, "c": 7.286, "beta": 99.05}, "sites": [["Sr", "4i", 0.1995, 0, 0.1509], ["Ru", "4i", 0.3238, 0, 0.7306], ["O", "4i", 0.2156, 0, 0.5131], ["O", "4i", 0.4826, 0, 0.3159], ["O", "8j", 0.1681, 0.3215, 0.128], ["F", "4i", 0.0748, 0, 0.8254]], "relaxed_in": "r²SCAN", "before_relaxation": {"source": "a calculated one from the Alexandria database", "space_group": "C2/m", "cell": {"a": 10.041, "b": 8, "c": 7.346, "beta": 105.63}, "sites": [["Sr", "4i", 0.1884, 0, 0.1162], ["Ru", "4i", 0.3562, 0, 0.7329], ["O", "4i", 0.2759, 0, 0.4918], ["O", "4i", 0.4646, 0, 0.227], ["O", "8j", 0.1919, 0.3246, 0.1548], ["F", "4i", 0.0264, 0, 0.8219]]}}, "values": {"formation_energy_eV_per_atom": -1.837, "energy_above_hull_meV_per_atom": 147, "cohesive_energy_eV_per_atom": 4.74, "band_gap_eV": 0.32, "gap_is_direct": false, "least_direct_gap_eV": 0.33, "density_g_per_cm3": 3.72, "volume_Å3_per_atom": 17.32, "magnetic_order": "antiferromagnetic", "kind_of_order_is_decided_in_this_method": true, "net_moment_μB_per_formula_unit": 0.0, "dimensions_of_bonding": 3, "is_polar": false, "nearest_neighbours_Å": {"Ru–O": 1.7, "Ru–F": 2.34, "Sr–F": 2.37}, "neighbours": {"Sr": "2 F at 2.37 and 2.44 Å and 6 O at 2.52 to 2.85 Å", "Ru": "4 O (1 at 1.70 and 3 at 1.74 Å) and 1 F at 2.34 Å", "O1": "1 Ru at 1.70 Å and 1 Sr at 2.62 Å", "O2": "1 Ru at 1.74 Å and 1 Sr at 2.52 Å", "O3": "1 Ru at 1.74 Å and 2 Sr at 2.56 and 2.85 Å", "F": "1 Ru at 2.34 Å and 2 Sr at 2.37 and 2.44 Å"}, "shortest_distances_of_other_pairs_Å": {"Sr–Ru": 3.39, "Sr–Sr": 3.75}, "lowest_mixture_of_other_formulas": [{"formula": "SrRu2O6", "space_group": "P-31m", "share_of_atoms": 0.643, "formation_energy_eV_per_atom": -1.666, "structure_is_from": "the Materials Project"}, {"formula": "SrF2", "space_group": "Fm-3m", "share_of_atoms": 0.214, "formation_energy_eV_per_atom": -4.24, "structure_is_from": "the Materials Project"}, {"formula": "O2", "space_group": "C2/m", "share_of_atoms": 0.143, "formation_energy_eV_per_atom": -0.028, "structure_is_from": "the Materials Project"}], "energy_above_that_mixture_meV_per_atom": 147}, "notes_on_the_results": {"notes": ["DFT reaches this structure both by itself and after a learned potential has taken the relaxation's first steps. No distortion of lower symmetry was looked for, except any that an order of spins or orbitals brings, so the crystal may be unstable against one.", "The crystal's relaxation moved far from the starting structure.", "Through its 6 O and 2 F, Sr shares a face with 1 Ru, edges with 3 Sr, and corners with 5 Ru. Through its 4 O and 1 F, Ru shares a face with 1 Sr, and corners with 5 Sr.", "Against the structure on which the magnetic orders were first compared, the lowest one's relaxation strains the crystal by up to 1.4% and shifts atoms by up to 0.09 Å.", "Without a U, the gap in r²SCAN of a compound with moments on an open d shell can be several times too narrow."]}, "run_times": {"relaxation_and_ground_state": ["The learned potential PET-MAD, first guess at the structure, which DFT may not use (14 atoms): 24 s on 4 vCPUs (Intel Xeon).", "r²SCAN single point, 3 runs (14 atoms): from 12 s (147 k-points, light settings) to 18 s (45 k-points, spin-polarised) on 4 vCPUs (AMD EPYC), summing to 47 s.", "r²SCAN single point, 29 runs (spin-polarised): from 7 s (14 atoms, 100 k-points, light settings) to 52 s (56 atoms, 48 k-points, light settings) on 16 vCPUs (AMD EPYC), summing to 8.8 min.", "r²SCAN relaxation, 9 runs (spin-polarised): from 12 s (14 atoms, 60 k-points, 5 steps) to 66 s (28 atoms, 96 k-points, 9 steps) on 16 vCPUs (AMD EPYC), summing to 5.4 min.", "r²SCAN single point with band energies, 2 runs (28 atoms, 96 k-points, spin-polarised): 45 s (bands at 21 k-points) and 82 s (bands at 103 k-points) on 16 vCPUs (AMD EPYC).", "Together these used 4.4 vCPU-hours."]}}